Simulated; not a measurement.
{"series": "Permittivity and gap: anatase TiO₂ with n times 1 Ga for Ti and 1 V for Ti, in the lowest arrangement found, stress-free", "what_changes": "the share", "about": "These values are gathered from the members' own records, and the series may have further members that aren't given here. A pair of members is compared in the methods that have both. The methods disagree on it if two put it in opposite orders, each by more than any stated margin, and it's otherwise too close to tell if one is within that margin. Signs are counted likewise. A percentage is null where the mean size is within the margin. Agreement between methods doesn't show that they're right.", "quantities": [{"quantity": "1000 over the mean static permittivity", "methods_and_checks": [{"for": ["n = 0"], "about": "DFT in VASP at 0 K, in small ordered cells, from structures that the learned potential PET-MAD proposed. Each functional has its own relaxations. A ferroelectric cell's permittivity is that of one frozen domain. So a dopant or strain that makes it more polar can lower it here, and yet raise it at room temperature, by bringing the Curie point nearer. No such permittivity has a check against measurements. Of the checks against measurements that bear on such cells, r²SCAN+rVV10 passed 1 and missed 2, as the members' records say."}, {"for": ["n = 1 in 16 formula units, Ti₁₄GaVO₃₂", "n = 1 in 8 formula units, Ti₆GaVO₁₆"], "about": "DFT in VASP at 0 K, in small ordered cells, from structures that the learned potential PET-MAD proposed. Each functional has its own relaxations. A ferroelectric cell's permittivity is that of one frozen domain. So a dopant or strain that makes it more polar can lower it here, and yet raise it at room temperature, by bringing the Curie point nearer. No such permittivity has a check against measurements. Of the checks against measurements that bear on such cells, r²SCAN+rVV10 passed 1 and missed 3, as the members' records say. It missed the check of changes with doping and alloying. A doped cell is one arrangement in one shape of cell, either of which can decide the sign of a change."}], "members": [{"member": "n = 0", "r²SCAN+rVV10": 21.0, "PBEsol": 19.3, "LDA": 22.4}, {"member": "n = 1 in 16 formula units, Ti₁₄GaVO₃₂", "note": "By formal charges, its ions' shifts give a polarisation in µC/cm² of 4.2 in r²SCAN+rVV10, 4.2 in PBEsol and 3.9 in the LDA. Its own record lists a doubt.", "r²SCAN+rVV10": 22.5, "PBEsol": 21.0, "LDA": 22.8}, {"member": "n = 1 in 8 formula units, Ti₆GaVO₁₆", "note": "As the cell repeats, its added Ga and V atoms form endless sheets of sites under 4 Å apart.", "r²SCAN+rVV10": 18.5, "PBEsol": 19.1, "LDA": 23.1}], "agreement": {"margin": 0.4, "all methods": {"on_each_member's_sign": {"agree": 3, "disagree": 0}, "on_each_pair's_order": {"agree": 0, "disagree": 1, "too_close_to_tell": 2}}, "PBEsol against r²SCAN+rVV10": {"on_each_member's_sign": {"agree": 3, "disagree": 0}, "on_each_pair's_order": {"agree": 2, "disagree": 0, "too_close_to_tell": 1}, "mean_difference": -0.867, "mean_absolute_difference_as_percent_of_the_mean_size": 6.1, "mean_absolute_difference_in_changes_between_members_as_percent_of_their_mean_size": 57.5}, "LDA against r²SCAN+rVV10": {"on_each_member's_sign": {"agree": 3, "disagree": 0}, "on_each_pair's_order": {"agree": 0, "disagree": 1, "too_close_to_tell": 2}, "mean_difference": 2.1, "mean_absolute_difference_as_percent_of_the_mean_size": 10.2, "mean_absolute_difference_in_changes_between_members_as_percent_of_their_mean_size": 107.5}}}, {"quantity": "the permittivity between fields of ±1 MV/cm along the most polarisable axis", "methods_and_checks": [{"for": ["n = 0"], "about": "DFT in VASP at 0 K, in small ordered cells, from structures that the learned potential PET-MAD proposed. Each functional has its own relaxations. Of the checks against measurements that bear on such cells, r²SCAN+rVV10 passed none and missed 1, as the members' records say."}, {"for": ["n = 1 in 16 formula units, Ti₁₄GaVO₃₂", "n = 1 in 8 formula units, Ti₆GaVO₁₆"], "about": "DFT in VASP at 0 K, in small ordered cells, from structures that the learned potential PET-MAD proposed. Each functional has its own relaxations. Of the checks against measurements that bear on such cells, r²SCAN+rVV10 passed none and missed 1, as the members' records say. A doped cell is one arrangement in one shape of cell, either of which can decide the sign of a change."}], "members": [{"member": "n = 0", "r²SCAN+rVV10": 57.3, "PBEsol": 62.6, "LDA": 53.1}, {"member": "n = 1 in 16 formula units, Ti₁₄GaVO₃₂", "note": "The field switches it in the LDA. Its own record lists a doubt.", "r²SCAN+rVV10": 54.9, "PBEsol": 58.8, "LDA": 84.8}, {"member": "n = 1 in 8 formula units, Ti₆GaVO₁₆", "note": "As the cell repeats, its added Ga and V atoms form endless sheets of sites under 4 Å apart.", "r²SCAN+rVV10": 64.3, "PBEsol": 61.6, "LDA": 50.0}], "agreement": {"margin": 1.6, "all methods": {"on_each_member's_sign": {"agree": 3, "disagree": 0}, "on_each_pair's_order": {"agree": 0, "disagree": 3}}, "PBEsol against r²SCAN+rVV10": {"on_each_member's_sign": {"agree": 3, "disagree": 0}, "on_each_pair's_order": {"agree": 2, "disagree": 0, "too_close_to_tell": 1}, "mean_difference": 2.17, "mean_absolute_difference_as_percent_of_the_mean_size": 6.7, "mean_absolute_difference_in_changes_between_members_as_percent_of_their_mean_size": 85.1}, "LDA against r²SCAN+rVV10": {"on_each_member's_sign": {"agree": 3, "disagree": 0}, "on_each_pair's_order": {"agree": 0, "disagree": 3}, "mean_difference": 3.8, "mean_absolute_difference_as_percent_of_the_mean_size": 27.4, "mean_absolute_difference_in_changes_between_members_as_percent_of_their_mean_size": 470.2}}}, {"quantity": "the gap, in eV", "methods_and_checks": [{"for": ["n = 0"], "about": "DFT in VASP at 0 K, in small ordered cells, from structures that the learned potential PET-MAD proposed. Each functional has its own relaxations, but for the hybrids and any G₀W₀, which are on the r²SCAN+rVV10 structures. Of the checks against measurements that bear on such cells, HSE06 passed 1 and missed none, as the members' records say."}, {"for": ["n = 1 in 16 formula units, Ti₁₄GaVO₃₂", "n = 1 in 8 formula units, Ti₆GaVO₁₆"], "about": "DFT in VASP at 0 K, in small ordered cells, from structures that the learned potential PET-MAD proposed. Each functional has its own relaxations, but for the hybrids and any G₀W₀, which are on the r²SCAN+rVV10 structures. Of the checks against measurements that bear on such cells, HSE06 passed 1 and missed none, as the members' records say. A doped cell is one arrangement in one shape of cell, either of which can decide the sign of a change."}], "members": [{"member": "n = 0", "r²SCAN+rVV10": 2.55, "PBEsol": 2.14, "LDA": 2.11, "HSE06": 3.69, "dielectric-dependent hybrid": 3.5, "G₀W₀": 3.91}, {"member": "n = 1 in 16 formula units, Ti₁₄GaVO₃₂", "note": "Its own record lists a doubt.", "r²SCAN+rVV10": 2.29, "PBEsol": 2.01, "LDA": 1.93, "HSE06": 3.41, "dielectric-dependent hybrid": 3.29}, {"member": "n = 1 in 8 formula units, Ti₆GaVO₁₆", "note": "As the cell repeats, its added Ga and V atoms form endless sheets of sites under 4 Å apart.", "r²SCAN+rVV10": 2.29, "PBEsol": 2.06, "LDA": 2.04, "HSE06": 3.43, "dielectric-dependent hybrid": 3.28}], "agreement": {"margin": 0.02, "all methods": {"on_each_member's_sign": {"agree": 3, "disagree": 0}, "on_each_pair's_order": {"agree": 2, "disagree": 0, "too_close_to_tell": 1}}, "PBEsol against r²SCAN+rVV10": {"on_each_member's_sign": {"agree": 3, "disagree": 0}, "on_each_pair's_order": {"agree": 2, "disagree": 0, "too_close_to_tell": 1}, "mean_difference": -0.307, "mean_absolute_difference_as_percent_of_the_mean_size": 12.9, "mean_absolute_difference_in_changes_between_members_as_percent_of_their_mean_size": 69.2}, "LDA against r²SCAN+rVV10": {"on_each_member's_sign": {"agree": 3, "disagree": 0}, "on_each_pair's_order": {"agree": 2, "disagree": 0, "too_close_to_tell": 1}, "mean_difference": -0.35, "mean_absolute_difference_as_percent_of_the_mean_size": 14.7, "mean_absolute_difference_in_changes_between_members_as_percent_of_their_mean_size": 73.1}, "HSE06 against r²SCAN+rVV10": {"on_each_member's_sign": {"agree": 3, "disagree": 0}, "on_each_pair's_order": {"agree": 2, "disagree": 0, "too_close_to_tell": 1}, "mean_difference": 1.13, "mean_absolute_difference_as_percent_of_the_mean_size": 47.7, "mean_absolute_difference_in_changes_between_members_as_percent_of_their_mean_size": 7.7}, "dielectric-dependent hybrid against r²SCAN+rVV10": {"on_each_member's_sign": {"agree": 3, "disagree": 0}, "on_each_pair's_order": {"agree": 2, "disagree": 0, "too_close_to_tell": 1}, "mean_difference": 0.98, "mean_absolute_difference_as_percent_of_the_mean_size": 41.2, "mean_absolute_difference_in_changes_between_members_as_percent_of_their_mean_size": 19.2}}}]}